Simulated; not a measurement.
{"formula": "Cr3MnRh12", "space_group": "P4/mmm", "property": "magnetic moments under pressure", "method": {"name": "r²SCAN, from cells of slightly less and more volume with the shape and atoms relaxed, at 0 K", "program": "dft", "known_error": "In our tests of r²SCAN on three strongly magnetic metals, the net moment's fall with pressure was within 12% of the measured one in two of them, but three times too small in YFe₂, and in 29 crystals whose d ln m/d ln V was 1 or more, another meta-GGA found no magnetic order in half, and typically differed by a factor of two in the rest."}, "notes": ["The remaining notes are on the crystal's structure and ground state.", "r²SCAN puts the magnetic metals Cr, Fe and Co too low in energy beside many of their compounds, so one that has been made can seem unstable, most of all where that element is among its competing phases.", "r²SCAN can give a metal moments that are too large, or that the real one lacks, and can choose the wrong order."], "structure": {"cell": {"a": 3.789, "c": 15.172}, "sites": [["Cr", "1a", 0, 0, 0], ["Cr", "2g", 0, 0, 0.2499], ["Mn", "1b", 0, 0, 0.5], ["Rh", "1c", 0.5, 0.5, 0], ["Rh", "1d", 0.5, 0.5, 0.5], ["Rh", "2h", 0.5, 0.5, 0.2493], ["Rh", "4i", 0, 0.5, 0.1248], ["Rh", "4i", 0, 0.5, 0.3732]], "relaxed_in": "r²SCAN", "starting_structure": "a calculated one from the Alexandria database"}, "values": {"log_moment_slope_with_log_volume": 1.14, "hydrostatic_bulk_modulus_GPa": 231}, "ground_state": {"method": "r²SCAN", "program": "dft", "energy_above_hull_meV_per_atom": 4, "magnetic_order": "antiferromagnetic"}, "notes_on_the_results": {"notes": ["With 2% less and more volume (steps of 0.02 in ln V), and the shape and atoms relaxed, in the same magnetic order, the pressure changes by +4.85 and −4.40 GPa, which is a bulk modulus of 231 GPa. Each 1% of volume changes a by 0.34% and c by 0.33%.", "The integral of the spin density's size, which is 0.92 μB per atom, changes by −2.34% when squeezed and by +2.20% when stretched, so d ln m/d ln V is 1.14."]}, "run_times": {"this_property": ["r²SCAN relaxation in a fixed cell, 5 runs (32 atoms, 196 k-points, spin-polarised): from 33 s (1 step) to 2.6 min (3 steps) on 16 vCPUs, summing to 7.0 min."]}}